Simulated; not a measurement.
{"formula": "Mg2Ag12Ga7", "space_group": "P-3", "property": "Bader charges", "method": {"name": "r²SCAN, with Bader's analysis of the density", "program": "our DFT code", "known_error": "In our tests on over 100 crystals, our DFT code's and VASP's mean charges of an element differed by 0.01 e in the median, and by about 0.3 e at most, in perchlorates, where our DFT code's match a calculation with all the electrons."}, "notes": ["Sites are numbered by element in the order of the structure's list, and are given only where an element's atoms differ by 0.05 e or more.", "A Bader charge is not an oxidation state: in a salt it's usually smaller, and in an alloy it also counts how the atoms share the space.", "Our own script averages the atoms' charges, and gives any maximum of the density on a bond between two like atoms of a non-metal or metalloid to those atoms.", "Electrons between the atoms, as in an electride, count as an atom's unless the density has a maximum there."], "values": {"mean_charges_e": {"Mg": 1.56, "Ag": -0.24, "Ga": -0.03}, "charges_of_unlike_sites_e": {"Ag1": -0.11, "Ag2": -0.37, "Ga1": 0.22, "Ga2": -0.07}, "mean_basin_volumes_Å3": {"Mg": 6.6, "Ag": 18.7, "Ga": 17.5}}, "structure": {"cell": {"a": 11.856, "c": 2.958}, "sites": [["Mg", "2d", "1/3", "2/3", 0.2506], ["Ag", "6g", 0.0738, 0.2449, 0.2532], ["Ag", "6g", 0.089, 0.4679, 0.7488], ["Ga", "1a", 0, 0, 0], ["Ga", "6g", 0.1349, 0.711, 0.7524]], "relaxed_in": "r²SCAN", "starting_structure": "a calculated one from the Alexandria database"}, "ground_state": {"method": "r²SCAN", "program": "our DFT code", "energy_above_hull_meV_per_atom": 13, "magnetic_order": "none"}, "run_times": {"this_property": ["Our DFT code, r²SCAN single point with Bader charges (21 atoms, 324 k-points): 50 s on 16 vCPUs (Intel Xeon)."]}}